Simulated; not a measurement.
{"formula": "Mn4FeCo3", "space_group": "Immm", "property": "magnetic ground state among collinear orders", "method": {"name": "r²SCAN", "program": "dft", "known_error": "On metals of V to Ni other than oxides and halides in our tests, it told rightly whether a magnet has a net moment or is an antiferromagnet in 82 of 96, made strong magnets' net moments 14% too large on average, and gave moments to 13 of 22 that have no magnetic order. Its competing phases and elements may have used one too. Put on one zero, their energies agreed within 0.13 meV per atom in nine of ten, but about one magnetic run in fifty ended in another state."}, "notes": ["The moments are spins alone, and a site's is that within a sphere whose radius is about 0.4 of its atom's shortest bond.", "A label such as Mn2 counts that element's sites, in the structure's order.", "r²SCAN puts the magnetic metals Cr, Fe and Co too low in energy beside many of their compounds, so one that has been made can seem unstable, most of all where that element is among its competing phases.", "r²SCAN can give a metal moments that are too large, or that the real one lacks, and can choose the wrong order.", "r²SCAN's large moments on Mn made several metals' volumes over 5% too large in our tests."], "caution": "Some of these results are doubtful; see the notes after them.", "values": {"magnetic_order": "antiferromagnetic", "kind_of_order_is_decided_in_this_method": true, "net_moment_μB_per_formula_unit": 0.0, "site_moments_μB": {"Mn2": [3.27, -3.27], "Mn1": [3.27, -3.27], "Fe": [3.03, -3.03], "Co1": [1.84, -1.84], "Co2": [1.72, -1.72]}, "list_of_orders": [{"order": "the ground state's order (spins opposed in none of the Co1–Mn2 pairs at 2.46 Å, none of the Co2–Fe pairs at 2.48 Å, all of the Mn1–Mn1 pairs at 2.51 Å and none of the Co2–Mn1 pairs at 2.53 Å)", "energy_meV_per_magnetic_atom": -189}, {"order": "spins opposed in half of the Co1–Mn2 pairs at 2.46 Å, half of the Co2–Fe pairs at 2.48 Å, all of the Mn1–Mn1 pairs at 2.51 Å and none of the Co2–Mn1 pairs at 2.53 Å", "energy_meV_per_magnetic_atom": -83}, {"order": "spins opposed in none of the Co1–Mn2 pairs at 2.46 Å, none of the Co2–Fe pairs at 2.48 Å, none of the Mn1–Mn1 pairs at 2.51 Å and all of the Co2–Mn1 pairs at 2.53 Å", "energy_meV_per_magnetic_atom": -56}, {"order": "parallel spins", "energy_meV_per_magnetic_atom": 0}, {"order": "spins opposed in all of the Co1–Mn2 pairs at 2.46 Å, none of the Co2–Fe pairs at 2.48 Å, none of the Mn1–Mn1 pairs at 2.51 Å and none of the Co2–Mn1 pairs at 2.53 Å (1.4 μB on Co)", "energy_meV_per_magnetic_atom": 89}, {"order": "Fe opposed to Mn and Co (spins opposed in none of the Co1–Mn2 pairs at 2.46 Å, all of the Co2–Fe pairs at 2.48 Å, none of the Mn1–Mn1 pairs at 2.51 Å and none of the Co2–Mn1 pairs at 2.53 Å)", "energy_meV_per_magnetic_atom": 193}, {"order": "Fe and Co opposed to Mn (spins opposed in all of the Co1–Mn2 pairs at 2.46 Å, none of the Co2–Fe pairs at 2.48 Å, none of the Mn1–Mn1 pairs at 2.51 Å and all of the Co2–Mn1 pairs at 2.53 Å) (1.3 μB on Co)", "energy_meV_per_magnetic_atom": 238}]}, "structure": {"cell": {"a": 2.934, "b": 4.081, "c": 16.163}, "sites": [["Mn", "4i", 0, 0, 0.2507], ["Mn", "4j", 0.5, 0, 0.3781], ["Fe", "2a", 0, 0, 0], ["Co", "2c", 0.5, 0.5, 0], ["Co", "4j", 0.5, 0, 0.1234]], "relaxed_in": "r²SCAN", "starting_structure": "a calculated one from the Alexandria database"}, "ground_state": {"method": "r²SCAN", "program": "dft", "energy_above_hull_meV_per_atom": 58}, "notes_on_the_results": {"notes": ["By their coarse meshes of k-points, the list's energies can be several meV off.", "The crystal's relaxation began in space group C2/m with 8 atoms in the primitive cell, and ended within 0.03 Å of the higher symmetry of space group Immm.", "Spins are parallel out to 2.48 Å, and opposed in all of the Mn1–Mn1 pairs at 2.51 Å and in none of the Co2–Mn1 pairs at 2.53 Å.", "This is the lowest state found from 75 collinear starts. The list's distances and energies, per Mn or Fe or Co atom, are from rougher runs with fewer k-points, on one structure close to the final one. With the two compared states relaxed and with the full k-points, this state lies 126 meV per Mn or Fe or Co atom below parallel spins. The list leaves out further states, from +57 up."]}}